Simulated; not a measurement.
{"formula": "TcI2F2", "space_group": "Immm", "property": "band gap", "method": {"name": "HSE06, without phonons or spin–orbit coupling", "program": "dft", "known_error": "In our one test on a magnet of a 4d or 5d metal HSE06's gap was about 2 eV wider than the measured one, and in 44 magnetic insulators of 3d metals it missed by 0.7 eV on average."}, "notes": ["Whether the gap is direct is judged in the zone of the magnetic cell, which is twice as large as the crystal's primitive cell and folds its bands.", "Spin–orbit coupling, which is left out, may change this gap.", "The remaining notes are on the crystal's structure and ground state.", "r²SCAN+rVV10 can choose the wrong magnetic order, or give one to a crystal that really has none."], "values": {"band_gap_eV": 1.6, "gap_type": "indirect", "least_direct_gap_eV": 1.7, "band_gap_with_spin_orbit_eV": null}, "structure": {"cell": {"a": 7.222, "b": 7.898, "c": 8.112}, "sites": [["Tc", "4e", 0.2101, 0, 0], ["I", "4i", 0, 0, 0.2694], ["I", "4j", 0.5, 0, 0.2208], ["F", "8n", 0.2132, 0.2436, 0]], "relaxed_in": "r²SCAN+rVV10", "starting_structure": "a calculated one from the Alexandria database"}, "ground_state": {"method": "r²SCAN+rVV10", "program": "dft", "energy_above_hull_meV_per_atom": 55, "band_gap_eV": 0.8, "band_gap_with_spin_orbit_eV": 0.84, "magnetic_order": "antiferromagnetic"}, "notes_on_the_results": {"notes": ["HSE06 with spin–orbit coupling isn't set up here for magnets. The change that the coupling makes in r²SCAN+rVV10 would leave a gap of 1.64 eV, but what it does to this partly filled shell there needn't hold in HSE06."]}, "run_times": {"this_property": ["HSE06 single point with band energies (20 atoms, 18 k-points, bands at 7 k-points, spin-polarised): 97 s on 16 vCPUs (Intel Xeon)."]}}